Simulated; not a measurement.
{"subject": "Segregation of Si in place of W to the coincidence interface of tetragonal WSi2(110) with Ti-terminated TiN(111)", "series": ["Guests in place of W at the coincidence interface of tetragonal WSi2(110) with Ti-terminated TiN(111), in which the guest changes", "Si in place of W at the interfaces of WSi2 (C11b), in which the other material or the faces that meet changes"], "method": "Plane-wave PAW r²SCAN, at a cutoff of 510 eV, with no spin–orbit coupling, zero-point energy or entropy. The periodic cell has 135 sites and one guest for every 0.71 nm² of the interface, 9.0 Å from its images. Its size is fixed, and its second interface, whose atoms are held, is 13.6 Å away across the WSi2. The learned potential PET-MAD proposed forms at the interface from 38 starts. r²SCAN relaxed 3 of those forms, mostly the likeliest to be lowest. The perfect crystal, in a cell of 81 sites, was searched likewise. A guest beside a vacancy wasn't tried, and a large one may lie lower there. Nor was it tried on the sites of the TiN or inside that, where it may lie lower. Relaxations ran to 0.015 eV/Å, looser than the program's default, on 6 k-points with a Gaussian smearing of 0.25 eV. Each energy is a single point on 35 k-points, at a smearing of 0.15 eV, with a search for lower electronic states, extrapolated to no smearing. In those the program solves a few k-points and interpolates to the rest, which isn't its default, and the search's trials take a coarser mesh. The other cells' meshes are about as dense. The other methods are such single points on r²SCAN's lowest structures, scaled to their own volume of WSi2: PBEsol (480 eV, lengths × 0.9988) and RPBE (480 eV, lengths × 1.011). Neighbours are an element's atoms up to 1.25 times as far as its nearest. A segregation energy is a form's energy less that of the guest's lowest form in the perfect crystal, so a negative one means that the interface binds it. The perfect crystal's lowest form was also relaxed in r²SCAN in a cell of 432 sites. That changes its lowest energy by -0.20 eV in r²SCAN, -0.11 eV in PBEsol and -0.11 eV in RPBE, and the segregation energies count from there. Whether the guest would dissolve or precipitate isn't tested.", "known_errors": "In our tests on 6 cases at interfaces, twice the area moved the lowest segregation energy by 0.04 eV on average (8% of the mean size, and at most 0.11 eV), and the change in the work of separation by 0.07 eV on average (8% of the mean size, and at most 0.18 eV). Harder searches on other potentials found a form over 0.05 eV lower, in the bulk or at the interface, in none of 20 random cases, and on the faces in 4 of 20. None of those tests had a compound wire or SiO2. In MoSi2 and WSi2 a defect's energy can converge slowly with the cell's size. So a weak binding's sign may differ at a lower coverage. ", "lab_check": "Too few measurements could be compared to pass or fail our segregation energies at interfaces. Against the only one, a loosely measured enthalpy at Al's interface with Al₂O₃, r²SCAN bound the guest too weakly, by 57% of the measured size.", "clean_interface": {"method": "r²SCAN", "surface_cells_of_wire_and_partner": [4, 9], "angle_between_their_shortest_lattice_vectors_deg": 0.2, "wire_strain_percent": 0, "partner_principal_strains_percent": [1.2, 0.4], "wire_thickness_A": 13.6, "partner_thickness_A": 9.6, "wire_atoms_in_a_full_layer": 12, "wire_atoms_added_at_the_interface": 0, "wires_outer_layers": [{"atoms": 12, "spacing_from_the_partners_first_layer_A": 2.34}], "pairs_across_the_interface": {"Si-N": {"shortest_A": 3.49}, "Si-Ti": {"shortest_A": 2.46, "within_3.25_A": {"pairs_per_nm2": 19.7, "mean_A": 2.66}}, "W-N": {"shortest_A": 3.62}, "W-Ti": {"shortest_A": 2.55, "within_3.86_A": {"pairs_per_nm2": 26.8, "mean_A": 3.32}}}, "work_of_separation_J_m2": 4.49, "work_of_parting_one_layer_within_the_wire_J_m2": 4.3, "found_by": "learned potentials' searches over translations and the number of the wire's formula units, with the lowest forms relaxed in r²SCAN. The orientation and termination were chosen, and the interface was kept sharp."}, "in_the_perfect_crystal": [{"form": "in place of W", "r²SCAN": {"site_without_the_guest": {"neighbours": "10 Si at a mean 2.61 Å and 4 W at a mean 3.21 Å", "Voronoi_volume_A3": 13.4}, "guest_off_that_site_A": 0.41, "guest_to_neighbours_A": {"Si": [2.41, 2.41, 2.62, 2.62, 2.67, 2.67, 2.67, 2.68, 2.97, 2.98], "W": [2.92, 2.93, 3.56, 3.56]}, "guest_Voronoi_volume_A3": 13.8, "largest_move_of_the_host_A": 0.16, "guest_Bader_charge_e": 0.07, "guest_Hirshfeld_moment_muB": 0.0}, "PBEsol": {"guest_Hirshfeld_moment_muB": 0.0}, "RPBE": {"guest_Hirshfeld_moment_muB": 0.0}}], "at_the_interface": [{"form": "in place of W, 1.2 Å from the plane (the roomiest site)", "such_places_per_nm2": 1.41, "r²SCAN": {"site_without_the_guest": {"neighbours": "1 Ti at a mean 2.55 Å, 8 Si at a mean 2.64 Å and 2 W at a mean 3.21 Å", "Voronoi_volume_A3": 14.5}, "guest_off_that_site_A": 0.42, "guest_to_neighbours_A": {"Si": [2.35, 2.41, 2.63, 2.78, 2.78, 2.81, 2.81], "Ti": [2.58], "W": [2.88, 2.88]}, "guest_Voronoi_volume_A3": 14.3, "largest_move_of_the_host_A": 0.38, "guest_Bader_charge_e": -0.46, "guest_Hirshfeld_moment_muB": 0.0, "segregation_energy_eV": -3.99}, "PBEsol": {"guest_Hirshfeld_moment_muB": 0.0}, "RPBE": {"guest_Hirshfeld_moment_muB": 0.0}}, {"form": "in place of W, 1.0 Å from the plane", "such_places_per_nm2": 2.82, "r²SCAN": {"site_without_the_guest": {"neighbours": "8 Si at a mean 2.60 Å, 4 Ti at a mean 3.14 Å and 2 W at a mean 3.20 Å", "Voronoi_volume_A3": 14.1}, "guest_off_that_site_A": 0.63, "guest_to_neighbours_A": {"Si": [2.36, 2.46, 2.5, 2.73, 2.92, 2.93, 2.93], "Ti": [2.57, 2.62, 2.89], "W": [2.99]}, "guest_Voronoi_volume_A3": 14.3, "largest_move_of_the_host_A": 0.29, "guest_Bader_charge_e": -0.45, "guest_Hirshfeld_moment_muB": 0.0, "segregation_energy_eV": -2.35}}, {"form": "in place of W, 3.5 Å from the plane (the tightest site)", "such_places_per_nm2": 1.41, "r²SCAN": {"site_without_the_guest": {"neighbours": "10 Si at a mean 2.60 Å and 4 W at a mean 3.20 Å", "Voronoi_volume_A3": 13.3}, "guest_off_that_site_A": 0.51, "guest_to_neighbours_A": {"Si": [2.37, 2.44, 2.51, 2.56, 2.58, 2.65, 2.74, 2.89], "W": [2.76, 2.86]}, "guest_Voronoi_volume_A3": 13.6, "largest_move_of_the_host_A": 0.22, "guest_Bader_charge_e": -0.01, "guest_Hirshfeld_moment_muB": 0.0, "segregation_energy_eV": -0.62}}], "lowest_form": {"segregation_energy_eV": {"r²SCAN": -3.99, "PBEsol": -3.64, "RPBE": -3.52}, "agreement": "The methods agree on the sign. In r²SCAN, PBEsol and RPBE the interface binds the guest. They span 0.47 eV, or 12% of the largest."}, "cohesion": {"method": "The cell is parted between its two materials by 13 Å of vacuum, with a dipole correction, and relaxed. The change in the work of separation is the guest's energy on the faces less that in its lowest form at the interface (Rice and Wang's measure), so a positive one strengthens it and a negative one embrittles it. This is ideal brittle parting, with no plasticity, and it matters only as far as the guest gathers there. r²SCAN relaxed 3 of the potential's forms on the faces. The two materials stay joined at the cell's second interface.", "lab_check": "This sort missed its lab check, of the sign of a guest's effect on adhesion. With the guest in the lowest form that counted on either face, r²SCAN (in some cases r²SCAN+rVV10) had the right sign in 12 of 13 cases where it lowers a measured adhesion, and in 6 of 11 where it raises one (3 of 11 before we found values on oxides' faces unsound, and stopped counting them). With the guest kept on the wire's face those were 9 of 13 and 9 of 11. Most of the measurements are loose, and a bare face can be far more reactive than a real one.", "doubts": ["Some of these results are doubtful; see the notes after them."], "with_the_guest_on_the_face_of_the_wire": {"form": "in place of W, 0.2 Å beneath the outermost plane of the face of WSi2", "r²SCAN": {"site_without_the_guest": {"neighbours": "8 Si at a mean 2.58 Å and 2 W at a mean 3.15 Å"}, "guest_to_neighbours_A": {"Si": [2.51, 2.51, 2.73, 2.73, 2.73, 2.73, 2.75, 2.75], "W": [3.04, 3.06]}, "largest_move_of_the_host_A": 0.14, "guest_Bader_charge_e": -0.17, "guest_Hirshfeld_moment_muB": 0.0, "change_in_work_function_eV": 0.16, "segregation_energy_eV": -4.61}, "PBEsol": {"guest_Hirshfeld_moment_muB": 0.0}, "RPBE": {"guest_Hirshfeld_moment_muB": 0.0}, "change_in_work_of_separation_eV_per_guest": {"r²SCAN": -0.63, "PBEsol": -0.72, "RPBE": -0.64}, "at_this_coverage": {"r²SCAN": {"J_m2": -0.14, "percent_of_the_clean_work": -3.2}}, "agreement": "The methods agree on the sign. In r²SCAN, PBEsol and RPBE it lowers the work of this parting, which isn't the easiest. They span 0.09 eV, or 12% of the largest."}, "with_the_guest_on_the_face_of_the_other_material": {"form": "1.9 Å beyond the outermost plane of the face of TiN, with one W site left empty on the other face", "r²SCAN": {"site_without_the_guest": {"neighbours": "8 Si at a mean 2.58 Å and 2 W at a mean 3.15 Å"}, "guest_to_neighbours_A": {"Ti": [2.52, 2.52, 2.52], "N": [3.45, 3.46, 3.46]}, "largest_move_of_the_host_A": 0.09, "guest_Bader_charge_e": -1.16, "guest_Hirshfeld_moment_muB": 0.05, "change_in_work_function_eV": 0.24, "segregation_energy_eV": -4.75}, "PBEsol": {"guest_Hirshfeld_moment_muB": 0.01}, "RPBE": {"guest_Hirshfeld_moment_muB": 0.03}, "change_in_work_of_separation_eV_per_guest": {"r²SCAN": -0.77, "PBEsol": -0.6, "RPBE": -0.73}, "at_this_coverage": {"r²SCAN": {"J_m2": -0.17, "percent_of_the_clean_work": -3.9}}, "agreement": "The methods agree on the sign. In r²SCAN, PBEsol and RPBE it lowers the work of separation of the interface. They span 0.17 eV, or 22% of the largest."}, "notes_on_the_results": {"doubts": ["In r²SCAN, PBEsol and RPBE, on the faces, the cell without the guest is magnetic, and the guest can change its moments.", "The clean WSi2 parts more easily within itself, so this isn't where the joint would break, and its own atoms may also gain by staying on the other face."]}}, "structure": {"about": "The lowest form at the interface, relaxed in r²SCAN, in Å, from the guest outwards. The interface is normal to z.", "cell": [[9.029, 0.0, 0.0], [4.46, 7.851, 0.0], [1.113, 0.648, 23.214]], "atoms": "Si 0.00 0.00 0.00; Si 1.12 0.65 -1.96; Si -1.22 -0.71 -1.95; Ti -0.08 -0.04 2.58; Si 2.21 1.29 0.60; Si 2.29 -1.46 0.61; Si -0.14 2.71 0.61; Si 0.00 -2.74 0.59; Si -2.39 1.35 0.59; W 1.05 -1.96 -1.83; W -1.19 1.89 -1.83; Si -2.54 -1.47 0.70; Si 3.33 -0.69 -1.85; Si 1.05 3.23 -1.85; Si -1.17 -3.31 -1.83; Si -3.46 0.62 -1.83; Ti 2.92 -0.04 2.77; Ti 1.41 2.56 2.77; Ti 1.45 -2.64 2.79; Ti -1.58 2.57 2.79; Ti -1.55 -2.65 2.77; W -0.06 -0.04 -4.13; Ti -3.07 -0.04 2.77; N 1.41 -0.89 3.89; N -0.08 1.67 3.89; W 3.30 1.92 -1.91; N -1.54 -0.89 3.89; W -3.41 -1.98 -1.87; W 4.43 -0.03 0.37; W 2.16 3.86 0.36; Si 2.19 -1.35 -4.14; Si -0.09 2.57 -4.14; Si 2.20 1.28 -4.19; Si -0.04 -2.65 -4.14; Si -2.32 1.28 -4.14; Si -2.32 -1.35 -4.17; Si 4.44 2.58 0.19; N 2.92 1.70 3.89; N -0.04 -3.53 3.88; N -3.09 1.71 3.88; Ti 1.41 0.82 5.08; Si -4.61 -2.68 0.15; Ti -0.06 -1.77 5.09; Ti -1.57 0.82 5.09; Ti 4.40 2.56 2.67; Ti -4.55 -2.65 2.64; N -3.06 -3.52 3.90; N -4.58 -0.92 3.89; Ti 2.96 -1.79 5.09; Ti -0.10 3.46 5.09; W -2.30 -3.96 -4.14; W -4.58 -0.04 -4.14; Ti -3.08 -1.79 5.09; N -0.07 -0.04 6.35; Si 1.06 0.62 -6.43; Si -1.17 -0.68 -6.42; Si 4.42 2.57 -4.14; Si -4.55 -2.65 -4.14; Si 5.57 3.24 -1.90; Ti 4.44 0.85 5.06; Ti 2.93 3.44 5.06; W 1.08 -2.00 -6.40; W -1.21 1.93 -6.40; Si -5.71 -3.32 -1.92; N 2.94 -0.05 6.32; N 1.40 2.58 6.32; N 1.46 -2.65 6.32; N -1.58 2.58 6.32; N -1.57 -2.65 6.32; N -3.08 -0.05 6.32; Si 3.34 -0.68 -6.42; Si 1.06 3.24 -6.42; Si -1.18 -3.32 -6.43; Si -3.47 0.62 -6.43; W 3.31 1.93 -6.42; W -3.44 -2.00 -6.40; W 6.66 3.88 0.32; Ti 1.43 -0.91 7.61; Ti -0.08 1.70 7.61; Ti -1.56 -0.91 7.60; N -6.05 -3.52 3.89; N 4.42 2.58 6.30; N -4.57 -2.66 6.33; Ti 2.90 1.69 7.53; Ti -0.04 -3.51 7.53; Ti -3.07 1.70 7.53; Ti 5.91 3.44 5.07; W -0.05 -0.03 -8.67; Ti -3.05 -3.53 7.57; Ti -4.58 -0.91 7.57; W -6.81 -3.96 -4.13; N 1.44 0.84 8.78; N -0.06 -1.79 8.78; N -1.58 0.84 8.78; Si -2.33 -1.35 -8.65; Si 2.20 -1.34 -8.71; Si 5.55 3.23 -6.42; Si -0.08 2.58 -8.71; Si -0.04 -2.65 -8.71; Si -2.33 1.28 -8.71; Si 2.19 1.28 -8.75; Si -5.70 -3.31 -6.41; N 2.95 -1.78 8.79; N -0.10 3.45 8.79; N -3.07 -1.79 8.78; N 4.43 0.81 8.72; N 2.90 3.46 8.72; W -2.29 -3.97 -8.69; W -4.58 -0.03 -8.69; Ti -0.05 -0.03 9.99; Si -4.54 -2.64 -8.64; Si 4.43 2.58 -8.76; Ti -6.07 -3.53 7.57; Ti 2.95 -0.02 9.94; Ti 1.44 2.57 9.94; Ti -1.55 -2.67 9.89; Ti -3.09 -0.03 9.89; Ti 1.44 -2.68 9.93; Ti -1.62 2.58 9.93; Si -1.21 -0.70 -10.76; Ti 4.42 2.57 9.68; N 5.94 3.46 8.72; Si 1.03 0.60 -11.04; W 1.07 -1.99 -10.92; W -1.21 1.92 -10.92; Ti -4.58 -2.66 10.01; Si -1.20 -3.28 -11.04; Si -3.45 0.58 -11.04; Si 3.36 -0.76 -11.07; Si 1.00 3.30 -11.07; W -3.43 -1.99 -10.90; W 3.31 1.93 -10.98; W -6.82 -3.97 -8.66; Si -5.67 -3.30 -10.74; Si 5.61 3.27 -11.06"}, "run_times": ["relaxations with the learned potential PET-MAD, which propose the guest's sites, 3 runs (81 to 135 atoms): 62 to 294 s each on 16 vCPUs (AMD EPYC, Intel Xeon).", "r²SCAN relaxation, 8 runs (81 to 135 atoms): 47 to 497 s each on 8 vCPUs (AMD EPYC, Intel Xeon).", "r²SCAN single point, with a search for lower electronic states, in the DFT code, 4 runs (81 atoms): 194 to 560 s each on 8 vCPUs (AMD EPYC).", "PBEsol stresses of the perfect crystal, for its lattice, in the DFT code (3 atoms): 22 s on 16 vCPUs (AMD EPYC).", "PBEsol single point, with a search for lower electronic states, in the DFT code, 4 runs (81 atoms): 87 to 263 s each on 8 vCPUs (AMD EPYC, Intel Xeon).", "RPBE stresses of the perfect crystal, for its lattice, in the DFT code (3 atoms): 25 s on 16 vCPUs (AMD EPYC).", "RPBE single point, with a search for lower electronic states, in the DFT code, 4 runs (81 atoms): 73 to 252 s each on 8 vCPUs (AMD EPYC).", "r²SCAN single point, with a search for lower electronic states, in the DFT code, 4 runs (135 atoms): 407 to 641 s each on 16 vCPUs (AMD EPYC).", "PBEsol single point, with a search for lower electronic states, in the DFT code, 2 runs (135 atoms): 311 to 356 s each on 16 vCPUs (AMD EPYC).", "RPBE single point, with a search for lower electronic states, in the DFT code, 2 runs (135 atoms): 359 to 429 s each on 16 vCPUs (AMD EPYC).", "r²SCAN relaxation, 4 runs (135 atoms): 938 to 2,493 s each on 16 vCPUs (AMD EPYC).", "r²SCAN relaxation, 2 runs (135 to 432 atoms): 18 to 32 s each on one H100.", "r²SCAN single point, with a search for lower electronic states, in the DFT code, 3 runs (135 atoms): 134 to 165 s each on one H200.", "r²SCAN single point, with a search for lower electronic states, in the DFT code, 3 runs (135 to 432 atoms): 51 to 243 s each on one H100.", "PBEsol single point, with a search for lower electronic states, in the DFT code, 3 runs (135 to 432 atoms): 27 to 60 s each on one H100.", "PBEsol single point, with a search for lower electronic states, in the DFT code, 2 runs (135 atoms): 50 to 54 s each on one H200.", "RPBE single point, with a search for lower electronic states, in the DFT code, 3 runs (135 to 432 atoms): 22 to 63 s each on one H100.", "RPBE single point, with a search for lower electronic states, in the DFT code, 2 runs (135 atoms): 58 s each on one H200."]}